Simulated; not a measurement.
{"material": "amorphous Sm₀.₇Nb₀.₃O₁.₈ on 4H-SiC", "family": "amorphous insulators on GaN and silicon carbide", "design": {"channel": "4H-SiC", "host": "Sm", "guest": "Nb", "share": 0.3, "nitrogen": 0}, "what": "one cell of amorphous Sm₀.₇Nb₀.₃O₁.₈", "formula": "Nb10Sm24O61", "method": "Quenched from the melt with the learned potential PET-MAD, which also gave the vibrations, and relaxed with its cell in r²SCAN (our DFT code). The gap with vibrations is from one snapshot, so its difference from the gap at rest is noisy. A gap is at Γ. It passes over one filled level for every 20 anions, and up to as many empty ones that are spread over fewer than ten atoms. The optical permittivity is from r²SCAN in VASP.", "check_against_measurements": {"summary": "Barriers for holes were compared with 18 photoemission values from three groups, mostly of simple oxides on GaN. A change of insulator within one group's values was 0.63 eV off, against 1.03 eV for predicting no change, but among the metal oxides alone it was hardly better than predicting no change. Barriers for electrons failed the same check (1.6 eV off, no better than no change), and oxynitrides, the interface's own dipole and the other properties are unchecked.", "properties": {"barrier for holes": {"bar": "missed, with an error in a change of 0.63 eV, where 0.5 was allowed and predicting no change gives 1.03", "least_change_taken_as_resolved": "0.65 eV"}}, "failed": {"barrier for electrons": "an error in a change of 1.63 eV, against a bar of 0.50 and 1.60 for predicting no change"}}, "known_limit": "Against 12 measured cases on GaN and SiC, ten of this method's conduction edges were within about 0.8 eV, as often high as low. MgO's was about 3 eV too low, and that of an oxide of Al and Ti 1.5 eV too high. So a change in the barrier for electrons between insulators was no better than predicting none. Where our DFT code holds a lanthanide's 4f shell in the core, it uses pslibrary's PAW files with an added f projector. That projector was set by agreement with VASP, so a repeat in VASP isn't wholly independent.", "caveats": ["The learned potential treated Sm as Y. DFT has Sm with its 4f shell in the core, so the edges leave out any 4f levels.", "By our own rule, a cell is partly crystallised if its cations' strongest Bragg peak is over half a perfect crystal's. Glassy ones have 0.15 to 0.4 of it, and some lie between.", "The hybrid's gaps of these glasses can miss those of real films by about 2 eV either way. Silica's is 9.9 eV against a measured 8.9 (Afanas'ev and Stesmans, 2000), and MgO's barriers on GaN are 2.3 eV for holes and 0.1 for electrons, against a measured 1.2 and 2.8 (Supardan and colleagues, 2019)."], "quench_ps": 14.1, "partly_crystallised": false, "density_g_cm3": 6.751, "optical_permittivity_zz": 4.348, "gap_ev": {"r2scan": 3.962, "hse06": 5.055, "dielectric_dependent_pbe0": 5.64, "dielectric_dependent_pbe0_with_vibrations": 5.338}, "cations": {"Nb": {"anions_around": 5.7, "median_bond_angstrom": 1.971}, "Sm": {"anions_around": 7.208, "median_bond_angstrom": 2.4}}, "largest_force_left_ev_angstrom": 0.033, "structure_from_learned_potential": {"lattice_angstrom": [[11.107, 0.0, 0.0], [0.0, 11.107, 0.0], [0.0, 0.0, 11.107]], "sites_fractional": [["O", 0.1103, 0.625, 0.074], ["Nb", 0.7856, 0.4483, 0.4097], ["O", 0.9324, 0.6827, 0.1852], ["O", 0.7632, 0.5918, 0.0344], ["Sm", 0.0105, 0.4677, 0.6008], ["O", 0.0058, 0.4637, 0.9237], ["O", 0.4759, 0.9092, 0.2775], ["O", 0.5615, 0.8475, 0.6999], ["Sm", 0.6775, 0.4013, 0.025], ["O", 0.94, 0.8279, 0.5827], ["Sm", 0.6789, 0.7152, 0.8797], ["Sm", 0.6633, 0.4304, 0.699], ["Sm", 0.3804, 0.9468, 0.687], ["O", 0.5469, 0.659, 0.1933], ["O", 0.6008, 0.2118, 0.4944], ["Sm", 0.5708, 0.0462, 0.3868], ["O", 0.0328, 0.2991, 0.6958], ["Nb", 0.8496, 0.9024, 0.4517], ["Sm", 0.2904, 0.595, 0.5226], ["O", 0.0937, 0.2734, 0.2887], ["O", 0.7109, 0.9821, 0.5614], ["O", 0.2091, 0.2116, 0.4813], ["O", 0.2396, 0.4476, 0.2224], ["O", 0.4233, 0.5769, 0.6754], ["Nb", 0.4085, 0.4887, 0.819], ["O", 0.4768, 0.3409, 0.7227], ["Sm", 0.2955, 0.7876, 0.9427], ["Sm", 0.5084, 0.5116, 0.3269], ["Nb", 0.9437, 0.5945, 0.015], ["O", 0.1838, 0.9838, 0.2243], ["O", 0.9187, 0.9327, 0.0643], ["O", 0.6943, 0.6232, 0.7112], ["O", 0.3263, 0.7901, 0.1347], ["Nb", 0.4993, 0.8067, 0.1382], ["Nb", 0.6772, 0.9994, 0.7282], ["O", 0.7554, 0.9039, 0.8463], ["Sm", 0.0813, 0.0809, 0.3603], ["O", 0.0385, 0.0921, 0.8533], ["O", 0.9519, 0.0682, 0.5171], ["Sm", 0.7788, 0.0383, 0.1484], ["O", 0.4165, 0.0149, 0.5041], ["O", 0.7081, 0.5041, 0.2691], ["O", 0.7361, 0.7733, 0.4215], ["O", 0.3312, 0.1842, 0.0586], ["Sm", 0.929, 0.2677, 0.8629], ["Sm", 0.7477, 0.6993, 0.2254], ["O", 0.5328, 0.0814, 0.7472], ["O", 0.9605, 0.8877, 0.3327], ["O", 0.2993, 0.1369, 0.6986], ["O", 0.0732, 0.2576, 0.0381], ["O", 0.672, 0.8604, 0.1364], ["Sm", 0.9619, 0.9054, 0.8779], ["O", 0.9452, 0.1153, 0.2207], ["Sm", 0.109, 0.1198, 0.6599], ["Sm", 0.1891, 0.445, 0.0184], ["O", 0.2983, 0.7901, 0.5843], ["O", 0.7661, 0.3771, 0.852], ["O", 0.8339, 0.2986, 0.3525], ["O", 0.1461, 0.4582, 0.4548], ["O", 0.9162, 0.708, 0.897], ["O", 0.5026, 0.7864, 0.9646], ["O", 0.5525, 0.2428, 0.9904], ["O", 0.7853, 0.1335, 0.7336], ["Nb", 0.9609, 0.2758, 0.1654], ["Sm", 0.5916, 0.7031, 0.5648], ["O", 0.3771, 0.2286, 0.3033], ["Nb", 0.1154, 0.8107, 0.594], ["Nb", 0.2448, 0.3324, 0.3594], ["Sm", 0.4148, 0.2267, 0.5607], ["O", 0.328, 0.9876, 0.8946], ["Sm", 0.0686, 0.8308, 0.1662], ["O", 0.3763, 0.4137, 0.4538], ["O", 0.9554, 0.4485, 0.165], ["O", 0.1143, 0.6374, 0.6282], ["Sm", 0.1768, 0.0645, 0.0186], ["O", 0.8204, 0.3815, 0.5799], ["O", 0.4438, 0.6741, 0.4247], ["Sm", 0.4077, 0.1859, 0.8646], ["O", 0.159, 0.9489, 0.4952], ["O", 0.1727, 0.7156, 0.3713], ["O", 0.5558, 0.5142, 0.8938], ["O", 0.2982, 0.5894, 0.9045], ["O", 0.8194, 0.2458, 0.0652], ["O", 0.5898, 0.1221, 0.2], ["Nb", 0.4716, 0.2284, 0.1459], ["O", 0.5161, 0.39, 0.1666], ["O", 0.6351, 0.504, 0.4909], ["Sm", 0.7953, 0.1828, 0.5271], ["O", 0.9187, 0.5473, 0.4276], ["O", 0.7646, 0.0257, 0.3513], ["Sm", 0.0748, 0.5638, 0.2894], ["O", 0.1316, 0.8919, 0.7363], ["O", 0.3063, 0.3608, 0.8833], ["Sm", 0.3115, 0.8639, 0.3773], ["O", 0.1289, 0.8742, 0.9856]]}, "structure_after_r2scan": {"lattice_angstrom": [[11.176, 0.005, -0.475], [0.005, 11.487, -0.099], [-0.475, -0.099, 10.584]], "sites_fractional": [["O", 0.1247, 0.5941, 0.0728], ["Nb", 0.7721, 0.4799, 0.3849], ["O", 0.9437, 0.66, 0.1672], ["O", 0.7872, 0.6217, 0.9819], ["Sm", 0.0043, 0.4711, 0.6374], ["O", 0.0195, 0.4514, 0.8779], ["O", 0.4765, 0.9116, 0.2535], ["O", 0.5797, 0.8555, 0.7084], ["Sm", 0.6921, 0.428, 0.0326], ["O", 0.9532, 0.8552, 0.6107], ["Sm", 0.6179, 0.7213, 0.8759], ["Sm", 0.6479, 0.4461, 0.6853], ["Sm", 0.3881, 0.9204, 0.729], ["O", 0.5571, 0.6966, 0.1134], ["O", 0.616, 0.2023, 0.5156], ["Sm", 0.5783, 0.0502, 0.3752], ["O", 0.002, 0.2733, 0.6683], ["Nb", 0.8596, 0.9112, 0.4406], ["Sm", 0.2987, 0.5944, 0.5371], ["O", 0.0822, 0.2889, 0.2996], ["O", 0.7122, 0.9604, 0.5453], ["O", 0.2161, 0.203, 0.5001], ["O", 0.259, 0.4404, 0.2552], ["O", 0.3284, 0.563, 0.753], ["Nb", 0.4044, 0.4532, 0.8596], ["O", 0.4816, 0.3326, 0.7503], ["Sm", 0.2353, 0.6998, 0.9242], ["Sm", 0.4307, 0.5912, 0.217], ["Nb", 0.9557, 0.5783, 0.9881], ["O", 0.1968, 0.9767, 0.2335], ["O", 0.8975, 0.8799, 0.0717], ["O", 0.6719, 0.6373, 0.6983], ["O", 0.3266, 0.7594, 0.1293], ["Nb", 0.4592, 0.8597, 0.0805], ["Nb", 0.6819, 0.0085, 0.7186], ["O", 0.7674, 0.9454, 0.8579], ["Sm", 0.0913, 0.0806, 0.361], ["O", 0.0398, 0.0707, 0.8573], ["O", 0.9431, 0.0667, 0.4981], ["Sm", 0.7711, 0.0312, 0.0916], ["O", 0.4381, 0.997, 0.5116], ["O", 0.7374, 0.5422, 0.225], ["O", 0.7725, 0.7674, 0.4023], ["O", 0.3176, 0.2245, 0.0891], ["Sm", 0.9183, 0.259, 0.8639], ["Sm", 0.7606, 0.7419, 0.1772], ["O", 0.5432, 0.0823, 0.7669], ["O", 0.9832, 0.8837, 0.3429], ["O", 0.3056, 0.106, 0.7376], ["O", 0.0535, 0.2358, 0.0469], ["O", 0.6258, 0.8885, 0.0483], ["Sm", 0.967, 0.8837, 0.8626], ["O", 0.9383, 0.1088, 0.2103], ["Sm", 0.1116, 0.1066, 0.6694], ["Sm", 0.1844, 0.3916, 0.0366], ["O", 0.3063, 0.7853, 0.5899], ["O", 0.7707, 0.3925, 0.8486], ["O", 0.8255, 0.322, 0.3215], ["O", 0.1478, 0.4504, 0.4842], ["O", 0.0031, 0.6858, 0.8725], ["O", 0.4204, 0.7849, 0.8973], ["O", 0.5085, 0.3341, 0.0139], ["O", 0.7884, 0.1388, 0.725], ["Nb", 0.937, 0.2704, 0.1804], ["Sm", 0.6204, 0.7361, 0.5291], ["O", 0.3891, 0.2259, 0.3434], ["Nb", 0.1215, 0.8099, 0.5982], ["Nb", 0.2508, 0.3383, 0.4037], ["Sm", 0.4281, 0.1967, 0.5856], ["O", 0.3825, 0.9956, 0.9963], ["Sm", 0.0825, 0.8059, 0.1769], ["O", 0.3762, 0.4012, 0.5103], ["O", 0.9454, 0.4327, 0.1135], ["O", 0.1135, 0.648, 0.6209], ["Sm", 0.1849, 0.0591, 0.0375], ["O", 0.8135, 0.4066, 0.5729], ["O", 0.4407, 0.688, 0.4127], ["Sm", 0.4253, 0.1816, 0.904], ["O", 0.1685, 0.9525, 0.5144], ["O", 0.1746, 0.7016, 0.363], ["O", 0.5627, 0.5255, 0.8819], ["O", 0.3445, 0.5269, 0.0094], ["O", 0.8019, 0.2361, 0.051], ["O", 0.5784, 0.1561, 0.186], ["Nb", 0.4648, 0.2726, 0.1934], ["O", 0.5302, 0.4139, 0.246], ["O", 0.644, 0.538, 0.4661], ["Sm", 0.8185, 0.2166, 0.5302], ["O", 0.9192, 0.5502, 0.4328], ["O", 0.7556, 0.9814, 0.3023], ["Sm", 0.0653, 0.5409, 0.2923], ["O", 0.1677, 0.864, 0.7593], ["O", 0.281, 0.3346, 0.8669], ["Sm", 0.3259, 0.8628, 0.3844], ["O", 0.1371, 0.8693, 0.9942]]}, "run_times": ["r²SCAN and HSE06 on the channel's crystal in our DFT code (8 atoms): 8 s on 16 vCPUs (Intel Xeon).", "melt, quench and vibrations of the glass with PET-MAD, 6 runs (95 atoms): 2,011 to 2,158 s each on 4 vCPUs (AMD EPYC).", "r²SCAN relaxation of the glass in our DFT code, 6 runs (95 atoms): 299 to 763 s each on 16 vCPUs (Intel Xeon).", "levels of the glass in our DFT code, once with HSE06 and twice with dielectric-dependent PBE0, 6 runs (95 atoms): 316 to 429 s each on 16 vCPUs (Intel Xeon).", "melt and quench of the insulator on the channel with PET-MAD, 10 runs (264 atoms): 1,079 to 1,753 s each on 16 vCPUs (AMD EPYC, Intel Xeon).", "r²SCAN relaxation of the stack in our DFT code, 10 runs (360 atoms): 222 to 527 s each on 16 vCPUs (Intel Xeon)."]}